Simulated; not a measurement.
{"series": "IrF6* → IrF5* + F* on IrAl(110)", "what_changes": "the layer that covers the face", "about": "These values are gathered from the members' own records, and the series may have further members that aren't given here. A pair of members is compared in the methods that have both. The methods disagree on it if two put it in opposite orders, each by more than any stated margin, and it's otherwise too close to tell if one is within that margin. Signs are counted likewise. A percentage is null where the mean size is within the margin. Agreement between methods doesn't show that they're right.", "quantities": [{"quantity": "the top above the free molecule, in eV", "methods_and_checks": ["Plane-wave PAW DFT. rev-vdW-DF2 made the structures and vibrations, from starts that learned potentials proposed, and r²SCAN+rVV10, optB88-vdW and RPBE are single points on those structures. optB88-vdW is close kin to rev-vdW-DF2, so their agreement shows little. RPBE has no dispersion, so it binds large fragments too weakly, to the slab and to each other. A star marks what is adsorbed. Energies are electronic, with no zero-point energy unless they say so. PET-MAD ran with D3 dispersion. A covered cell keeps its whole layer, and no barrier to getting through that is counted. Against 15 barriers of small molecules on Ru, Rh, Ir and NiAl, derived from measurements (three are those of functionals that match molecular beams, one of them RPBE), the mean absolute error was 0.41 eV (46% of the mean size) in rev-vdW-DF2, 0.50 (55%) in r²SCAN+rVV10, 0.35 (39%) in optB88-vdW and 0.16 (18%) in RPBE. On average rev-vdW-DF2 put the 7 from the gas 0.56 eV (77%) too low, the 5 splittings on the surface 0.29 eV (31%) too low and the 3 recombinations 0.28 eV (22%) too high. In rev-vdW-DF2, 29 differences between them of over 0.2 eV (0.87 on average) were 58% off, and 86% had the right sign. So rev-vdW-DF2 missed our pass mark (0.2 eV and 25%, with differences under 50% off and 85% right in sign). RPBE met it. Trends between faces are barely tested. No measured case had a halogen, a precursor or a large ligand, or was on Mo or a silicide. That check is of clean faces. Among spectators only two values were checked, water's binding among O on Ru and CO's barrier to burning among O on Rh (with 0.44 of a layer, against the measured 0.5), and the mean absolute error was 0.18 eV (20% of the mean size) in rev-vdW-DF2, 0.33 (37%) in r²SCAN+rVV10, 0.18 (21%) in optB88-vdW and 0.27 (30%) in RPBE. These are too few for a pass."], "members": [{"member": "none", "rev-vdW-DF2": -4.17, "r²SCAN+rVV10": -4.51, "optB88-vdW": -4.67, "RPBE": -2.59}, {"member": "CH3CH(CH2)CH3*, 3 in the cell, or 2.9 a nm² (CH3CH(CH2)CH3 is isobutyl, C4H9)", "note": "Its own record lists doubts.", "rev-vdW-DF2": -5.15, "r²SCAN+rVV10": -5.62, "optB88-vdW": -5.57, "RPBE": -2.98}, {"member": "Al*, 4 in the cell, or 3.9 a nm²", "note": "On the lowest proposed path DFT couldn't converge this step's saddle, so the barrier is only an estimate, which may be too high or too low. Its own record lists doubts.", "r²SCAN+rVV10": -8.38, "optB88-vdW": -8.22, "RPBE": -6.86}, {"member": "C2H5*, 4 in the cell, or 3.9 a nm²", "note": "Its own record lists doubts.", "rev-vdW-DF2": -4.75, "r²SCAN+rVV10": -5.33, "optB88-vdW": -5.07, "RPBE": -2.49}, {"member": "CH3*, 7 in the cell, or 6.8 a nm²", "note": "Its own record lists doubts.", "rev-vdW-DF2": -3.77, "r²SCAN+rVV10": -4.24, "optB88-vdW": -4.07, "RPBE": -1.51}, {"member": "H*, 8 in the cell, or 7.8 a nm²", "note": "Its own record lists doubts. ", "rev-vdW-DF2": -4.27, "r²SCAN+rVV10": -4.52, "optB88-vdW": -4.69, "RPBE": -2.7}, {"member": "F*, 10 in the cell, or 9.8 a nm²", "note": "Its own record lists doubts. ", "rev-vdW-DF2": -4.47, "r²SCAN+rVV10": -5.36, "optB88-vdW": -5.08, "RPBE": -2.62}, {"member": "Ir*, 16 in the cell, or 15.6 a nm²", "note": "Its own record lists doubts.", "rev-vdW-DF2": -1.93, "r²SCAN+rVV10": -2.42, "optB88-vdW": -2.14, "RPBE": -0.55}]}]}